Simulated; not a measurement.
{"formula": "CuAlSnS4", "space_group": "Imma", "property": "band gap under pressure", "method": {"name": "r²SCAN, from cells of slightly less and more volume with the shape and atoms relaxed, at 0 K", "program": "dft", "known_error": "In our tests of r²SCAN on nine mostly stiff crystals without moments, the gap's dE/d ln V was on average 1.0 eV from the measured one and its dE/dP 7 meV per GPa, though a soft crystal's error per GPa can be many times that."}, "notes": ["The slopes leave out spin–orbit coupling, which can change them.", "The remaining notes are on the crystal's structure and ground state.", "r²SCAN puts Cu's and Ag's filled d levels too high, so such a compound's gap is typically 0.6 to 1.1 eV too narrow, and can close."], "caution": "Some of these results are doubtful; see the notes after them.", "values": {"gap_slope_with_pressure_meV_per_GPa": null, "gap_slope_with_log_volume_eV": null, "least_direct_gap_slope_with_log_volume_eV": null, "hydrostatic_bulk_modulus_GPa": 87.3}, "structure": {"cell": {"a": 7.151, "b": 7.288, "c": 10.189}, "sites": [["Cu", "4e", 0, 0.25, 0.6333], ["Al", "4c", 0.25, 0.25, 0.25], ["Sn", "4a", 0, 0, 0], ["S", "8h", 0, 0.0212, 0.2492], ["S", "8i", 0.2493, 0.25, 0.4903]], "relaxed_in": "r²SCAN", "starting_structure": "a calculated one from the Materials Project"}, "ground_state": {"method": "r²SCAN", "program": "dft", "energy_above_hull_meV_per_atom": 0, "band_gap_eV": 0.86, "band_gap_with_spin_orbit_eV": 0.85, "magnetic_order": "none"}, "notes_on_the_results": {"notes": ["With 2% less and more volume (steps of 0.02 in ln V), and the shape and atoms relaxed, the pressure changes by +1.83 and −1.66 GPa, which is a bulk modulus of 87.3 GPa. Each 1% of volume changes a by 0.35%, b by 0.33% and c by 0.32%.", "The r²SCAN gap changes by +42 meV when squeezed and by −54 meV when stretched. Those make no single slope. The squeezed side alone gives a dE/d ln V of −2.09 eV and the stretched side −2.69, and neither counts as a result.", "The least direct gap changes by +43 meV when squeezed and by −55 meV when stretched. Those make no single slope. The squeezed side alone gives a dE/d ln V of −2.17 eV and the stretched side −2.74, and neither counts as a result."]}, "run_times": {"this_property": ["r²SCAN relaxation in a fixed cell, 6 runs (14 atoms, 144 k-points): from 10 s (2 steps) to 17 s (4 steps) on 16 vCPUs (AMD EPYC), summing to 78 s.", "r²SCAN single point with band energies, 3 runs (14 atoms, 108 k-points, bands at 20 k-points): 21 to 22 s each on 4 vCPUs (AMD EPYC), summing to 65 s.", "Together these used 25 vCPU-minutes."]}}